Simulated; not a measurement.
{"material": "Si₀.₅₉₃₇₅Ge₀.₂₈₁₂₅Sn₀.₁₂₅/Si₀.₂₁₈₇₅Ge₀.₇₈₁₂₅ on Ge(001)", "family": "junctions of silicon, germanium and tin", "design": {"substrate": "Ge", "face": "001", "first": "Si0.59375Ge0.28125Sn0.125", "second": "Si0.21875Ge0.78125"}, "junction": "Si₀.₅₉₃₇₅Ge₀.₂₈₁₂₅Sn₀.₁₂₅/Si₀.₂₁₈₇₅Ge₀.₇₈₁₂₅ on Ge(001)", "substrate": "Ge", "face": "001", "method": "VASP. Each layer is strained to the substrate's lattice and relaxed in r²SCAN+rVV10. Its band edges are HSE06's, plus the shift that spin–orbit coupling gives the valence edge in r²SCAN. A superlattice of the two, relaxed in r²SCAN, lines them up. An alloy's conduction edge is the centre of its lowest unfolded valley. Its valence edge comes from the centre of its cell's three top levels, split again by the standard three-band formula, with its parents' calculated splitting under this strain and the cell's own strength of spin–orbit coupling.", "check_against_measurements": {"summary": "Against 19 measured junctions on (001), the barrier for holes missed by 0.10 eV on average, which passed narrowly. Most were measured by only one laboratory each, 17 have pure silicon as one side, and only three differ in tin, by up to 10%. The four barriers for electrons all join silicon to alloys with at most 35% germanium, so those in germanium-rich or tin alloys are unchecked, as are junctions of germanium with its tin alloys, the (110) face and the gaps.", "properties": {"barrier for holes": {"bar": "met", "least_change_taken_as_resolved": "0.2 eV"}, "barrier for electrons": {"bar": "missed, with only four measured junctions against the six needed, though those were 0.05 eV off on average", "least_change_taken_as_resolved": "0.2 eV"}}}, "limits": "The atoms are at rest and the interfaces abrupt. Each layer is taken as coherent and uniform, whether or not it could be grown so. This method's gaps are mostly too small, by up to about 0.3 eV in cubic III–V compounds, 0.5 in cubic II–VI ones and 0.9 in ZnO, so it can close a narrow gap that is really open. Against the centre of the top levels in cells of 256 atoms, in r²SCAN without spin–orbit coupling, an alloy's valence edge was mostly within 0.04 eV, but up to 0.12 too low in alloys of very unlike anions, whose highest, partly localised level lay up to 0.18 above it. The small cell also mixes the valleys, so the conduction edge can lie 0.3 eV above the cell's lowest level, and is then uncertain by about 0.1.", "definition": "A barrier is the step in energy that a carrier meets in passing from the first layer into the second, as the mean of the superlattice's two interfaces. For electrons it is the second layer's conduction edge less the first's, and for holes the first layer's valence edge less the second's.", "barriers_eV": {"HSE06": {"electrons": 0.217, "holes": -0.179}, "HSE06 with spin–orbit coupling": {"electrons": 0.217, "holes": -0.165}}, "alignment_as_calculated": "of type II, with electrons in the first layer and holes in the second, whose edges lie 0.60 eV apart, though its smaller barrier is near enough to zero for the method's error to change the type", "first_layer": {"material": "Si0.59375Ge0.28125Sn0.125", "cell": "one special quasirandom structure of 32 atoms", "unstrained_a_by_Vegards_law_A": 5.631, "mean_strain_in_plane_percent": 0.34, "strain_along_growth_axis_percent": -0.48, "mean_tensile_stress_in_plane_GPa": 0.7, "mean_bond_lengths_A": {"Ge–Ge": 2.475, "Ge–Sn": 2.583, "Si–Ge": 2.414, "Si–Si": 2.379, "Si–Sn": 2.547, "Sn–Sn": 2.712}, "band_gap_eV": {"HSE06": 0.826, "HSE06 with spin–orbit coupling": 0.761}, "HSE06_valleys_above_conduction_edge_eV": {"Δ": [0.16, 0.17, 0.0], "X": [0.21, 0.23, 0.05], "L": [0.49, 0.45, 0.48, 0.49], "Γ": [1.33]}, "splitting_of_top_two_valence_bands_from_its_parents_under_this_strain_eV": 0.03, "small_cells_own_highest_level_above_the_valence_edge_eV": 0.02, "structure_before_relaxing": {"cell_A": [[7.99, 0.0, 0.0], [0.0, 7.99, 0.0], [0.0, 0.0, 11.226]], "symbols": ["Si", "Si", "Si", "Sn", "Si", "Ge", "Sn", "Sn", "Ge", "Si", "Si", "Si", "Si", "Si", "Si", "Ge", "Si", "Si", "Ge", "Si", "Si", "Ge", "Si", "Ge", "Sn", "Si", "Si", "Si", "Ge", "Ge", "Ge", "Si"], "positions_A": [[0.0, 0.0, 0.702], [1.998, 0.0, 2.105], [1.998, 1.998, 3.508], [0.0, 1.998, 4.912], [0.0, 0.0, 6.315], [1.998, 0.0, 7.718], [1.998, 1.998, 9.121], [0.0, 1.998, 10.525], [0.0, 3.995, 0.702], [1.998, 3.995, 2.105], [1.998, 5.993, 3.508], [0.0, 5.993, 4.912], [0.0, 3.995, 6.315], [1.998, 3.995, 7.718], [1.998, 5.993, 9.121], [0.0, 5.993, 10.525], [3.995, 0.0, 0.702], [5.993, 0.0, 2.105], [5.993, 1.998, 3.508], [3.995, 1.998, 4.912], [3.995, 0.0, 6.315], [5.993, 0.0, 7.718], [5.993, 1.998, 9.121], [3.995, 1.998, 10.525], [3.995, 3.995, 0.702], [5.993, 3.995, 2.105], [5.993, 5.993, 3.508], [3.995, 5.993, 4.912], [3.995, 3.995, 6.315], [5.993, 3.995, 7.718], [5.993, 5.993, 9.121], [3.995, 5.993, 10.525]]}, "structure_after_relaxing": {"cell_A": [[7.99, 0.0, 0.0], [0.0, 7.99, 0.0], [0.0, 0.0, 11.208]], "symbols": ["Si", "Si", "Si", "Sn", "Si", "Ge", "Sn", "Sn", "Ge", "Si", "Si", "Si", "Si", "Si", "Si", "Ge", "Si", "Si", "Ge", "Si", "Si", "Ge", "Si", "Ge", "Sn", "Si", "Si", "Si", "Ge", "Ge", "Ge", "Si"], "positions_A": [[0.001, -0.107, 0.856], [2.033, -0.04, 2.117], [2.095, 1.97, 3.431], [0.033, 1.992, 4.938], [-0.016, -0.138, 6.318], [2.013, -0.152, 7.566], [2.056, 2.003, 8.976], [-0.101, 1.978, 10.619], [-0.002, 4.105, 0.872], [1.958, 4.023, 2.24], [2.001, 6.013, 3.555], [-0.018, 6.01, 4.891], [0.008, 4.145, 6.35], [2.003, 4.162, 7.627], [2.025, 6.007, 9.098], [0.035, 6.025, 10.537], [4.007, -0.073, 0.72], [5.968, -0.09, 2.114], [5.9, 1.971, 3.438], [3.962, 1.974, 4.871], [3.999, -0.032, 6.196], [5.968, -0.016, 7.635], [5.933, 1.967, 9.006], [4.105, 1.87, 10.514], [4.006, 4.048, 0.713], [6.04, 4.067, 2.236], [5.991, 6.008, 3.558], [4.009, 6.022, 4.846], [3.973, 4.036, 6.219], [5.975, 4.011, 7.699], [5.963, 6.023, 9.131], [3.959, 6.106, 10.437]]}}, "second_layer": {"material": "Si0.21875Ge0.78125", "cell": "one special quasirandom structure of 32 atoms", "unstrained_a_by_Vegards_law_A": 5.602, "mean_strain_in_plane_percent": 0.86, "strain_along_growth_axis_percent": -0.77, "mean_tensile_stress_in_plane_GPa": 1.4, "mean_bond_lengths_A": {"Ge–Ge": 2.451, "Si–Ge": 2.41, "Si–Si": 2.38}, "band_gap_eV": {"HSE06": 0.864, "HSE06 with spin–orbit coupling": 0.813}, "HSE06_valleys_above_conduction_edge_eV": {"Δ": [0.16, 0.16, 0.0], "L": [0.11, 0.1, 0.1, 0.08], "X": [0.28, 0.3, 0.12], "Γ": [0.53]}, "splitting_of_top_two_valence_bands_from_its_parents_under_this_strain_eV": 0.085, "small_cells_own_highest_level_above_the_valence_edge_eV": 0.002, "structure_before_relaxing": {"cell_A": [[7.99, 0.0, 0.0], [0.0, 7.99, 0.0], [0.0, 0.0, 11.114]], "symbols": ["Ge", "Si", "Ge", "Si", "Ge", "Si", "Ge", "Si", "Ge", "Ge", "Si", "Ge", "Ge", "Ge", "Ge", "Ge", "Si", "Si", "Ge", "Ge", "Ge", "Ge", "Ge", "Ge", "Ge", "Ge", "Ge", "Ge", "Ge", "Ge", "Ge", "Ge"], "positions_A": [[0.0, 0.0, 0.695], [1.998, 0.0, 2.084], [1.998, 1.998, 3.473], [0.0, 1.998, 4.863], [0.0, 0.0, 6.252], [1.998, 0.0, 7.641], [1.998, 1.998, 9.031], [0.0, 1.998, 10.42], [0.0, 3.995, 0.695], [1.998, 3.995, 2.084], [1.998, 5.993, 3.473], [0.0, 5.993, 4.863], [0.0, 3.995, 6.252], [1.998, 3.995, 7.641], [1.998, 5.993, 9.031], [0.0, 5.993, 10.42], [3.995, 0.0, 0.695], [5.993, 0.0, 2.084], [5.993, 1.998, 3.473], [3.995, 1.998, 4.863], [3.995, 0.0, 6.252], [5.993, 0.0, 7.641], [5.993, 1.998, 9.031], [3.995, 1.998, 10.42], [3.995, 3.995, 0.695], [5.993, 3.995, 2.084], [5.993, 5.993, 3.473], [3.995, 5.993, 4.863], [3.995, 3.995, 6.252], [5.993, 3.995, 7.641], [5.993, 5.993, 9.031], [3.995, 5.993, 10.42]]}, "structure_after_relaxing": {"cell_A": [[7.99, 0.0, 0.0], [0.0, 7.99, 0.0], [0.0, 0.0, 11.118]], "symbols": ["Ge", "Si", "Ge", "Si", "Ge", "Si", "Ge", "Si", "Ge", "Ge", "Si", "Ge", "Ge", "Ge", "Ge", "Ge", "Si", "Si", "Ge", "Ge", "Ge", "Ge", "Ge", "Ge", "Ge", "Ge", "Ge", "Ge", "Ge", "Ge", "Ge", "Ge"], "positions_A": [[0.004, 0.022, 0.723], [2.015, -0.017, 2.085], [1.975, 1.966, 3.469], [0.005, 1.981, 4.851], [0.032, 0.024, 6.248], [1.989, 0.009, 7.644], [1.974, 1.962, 9.047], [0.008, 1.984, 10.436], [0.01, 3.972, 0.671], [1.989, 4.015, 2.107], [1.997, 6.024, 3.442], [0.03, 6.011, 4.829], [0.005, 3.972, 6.211], [1.993, 3.986, 7.649], [1.997, 6.027, 9.016], [0.004, 6.005, 10.428], [3.992, 0.001, 0.75], [5.975, 0.007, 2.064], [6.016, 1.96, 3.475], [3.991, 1.986, 4.859], [3.964, 0.002, 6.278], [6.002, 0.005, 7.638], [6.016, 1.989, 9.069], [3.986, 1.959, 10.459], [3.986, 3.994, 0.701], [6.002, 3.986, 2.084], [5.993, 6.027, 3.445], [3.964, 6.007, 4.836], [3.99, 3.995, 6.241], [5.997, 3.99, 7.643], [5.993, 6.001, 9.039], [3.991, 6.031, 10.451]]}}, "superlattice_before_relaxing": {"cell_A": [[7.99, 0.0, 0.0], [0.0, 7.99, 0.0], [0.0, 0.0, 33.489]], "symbols": ["Si", "Si", "Si", "Sn", "Si", "Ge", "Sn", "Sn", "Ge", "Si", "Si", "Si", "Si", "Si", "Si", "Ge", "Si", "Si", "Ge", "Si", "Si", "Ge", "Si", "Ge", "Sn", "Si", "Si", "Si", "Ge", "Ge", "Ge", "Si", "Si", "Si", "Si", "Sn", "Ge", "Si", "Si", "Si", "Si", "Si", "Ge", "Si", "Sn", "Si", "Si", "Si", "Ge", "Si", "Ge", "Si", "Ge", "Si", "Ge", "Si", "Ge", "Ge", "Si", "Ge", "Ge", "Ge", "Ge", "Ge", "Si", "Si", "Ge", "Ge", "Ge", "Ge", "Ge", "Ge", "Ge", "Ge", "Ge", "Ge", "Ge", "Ge", "Ge", "Ge", "Ge", "Si", "Ge", "Si", "Ge", "Ge", "Si", "Ge", "Si", "Si", "Ge", "Ge", "Ge", "Ge", "Ge", "Ge"], "positions_A": [[0.001, 7.883, 0.856], [2.033, 7.951, 2.117], [2.095, 1.97, 3.431], [0.033, 1.992, 4.938], [7.974, 7.853, 6.318], [2.013, 7.838, 7.566], [2.056, 2.003, 8.976], [7.89, 1.978, 10.619], [7.988, 4.105, 0.872], [1.958, 4.023, 2.24], [2.001, 6.013, 3.555], [7.972, 6.01, 4.891], [0.008, 4.145, 6.35], [2.003, 4.162, 7.627], [2.025, 6.007, 9.098], [0.035, 6.025, 10.537], [4.007, 7.917, 0.72], [5.968, 7.9, 2.114], [5.9, 1.971, 3.438], [3.962, 1.974, 4.871], [3.999, 7.958, 6.196], [5.968, 7.974, 7.635], [5.933, 1.967, 9.006], [4.105, 1.87, 10.514], [4.006, 4.048, 0.713], [6.04, 4.067, 2.236], [5.991, 6.008, 3.558], [4.009, 6.022, 4.846], [3.973, 4.036, 6.219], [5.975, 4.011, 7.699], [5.963, 6.023, 9.131], [3.959, 6.106, 10.437], [0.001, 7.883, 12.064], [2.033, 7.951, 13.325], [2.095, 1.97, 14.639], [0.033, 1.992, 16.146], [7.988, 4.105, 12.08], [1.958, 4.023, 13.448], [2.001, 6.013, 14.763], [7.972, 6.01, 16.099], [4.007, 7.917, 11.928], [5.968, 7.9, 13.322], [5.9, 1.971, 14.646], [3.962, 1.974, 16.079], [4.006, 4.048, 11.921], [6.04, 4.067, 13.444], [5.991, 6.008, 14.766], [4.009, 6.022, 16.054], [0.004, 0.022, 17.535], [2.015, 7.973, 18.897], [1.975, 1.966, 20.28], [0.005, 1.981, 21.663], [0.032, 0.024, 23.059], [1.989, 0.009, 24.456], [1.974, 1.962, 25.858], [0.008, 1.984, 27.248], [0.01, 3.972, 17.483], [1.989, 4.015, 18.919], [1.997, 6.024, 20.253], [0.03, 6.011, 21.641], [0.005, 3.972, 23.023], [1.993, 3.986, 24.46], [1.997, 6.027, 25.827], [0.004, 6.005, 27.239], [3.992, 0.001, 17.561], [5.975, 0.007, 18.876], [6.016, 1.96, 20.287], [3.991, 1.986, 21.67], [3.964, 0.002, 23.09], [6.002, 0.005, 24.45], [6.016, 1.989, 25.881], [3.986, 1.959, 27.27], [3.986, 3.994, 17.513], [6.002, 3.986, 18.896], [5.993, 6.027, 20.257], [3.964, 6.007, 21.648], [3.99, 3.995, 23.053], [5.997, 3.99, 24.454], [5.993, 6.001, 25.85], [3.991, 6.031, 27.263], [0.004, 0.022, 28.653], [2.015, 7.973, 30.015], [1.975, 1.966, 31.398], [0.005, 1.981, 32.781], [0.01, 3.972, 28.601], [1.989, 4.015, 30.037], [1.997, 6.024, 31.371], [0.03, 6.011, 32.759], [3.992, 0.001, 28.679], [5.975, 0.007, 29.994], [6.016, 1.96, 31.405], [3.991, 1.986, 32.788], [3.986, 3.994, 28.631], [6.002, 3.986, 30.014], [5.993, 6.027, 31.375], [3.964, 6.007, 32.766]]}, "superlattice_after_relaxing": {"cell_A": [[7.99, 0.0, 0.0], [0.0, 7.99, 0.0], [0.0, 0.0, 33.489]], "symbols": ["Si", "Si", "Si", "Sn", "Si", "Ge", "Sn", "Sn", "Ge", "Si", "Si", "Si", "Si", "Si", "Si", "Ge", "Si", "Si", "Ge", "Si", "Si", "Ge", "Si", "Ge", "Sn", "Si", "Si", "Si", "Ge", "Ge", "Ge", "Si", "Si", "Si", "Si", "Sn", "Ge", "Si", "Si", "Si", "Si", "Si", "Ge", "Si", "Sn", "Si", "Si", "Si", "Ge", "Si", "Ge", "Si", "Ge", "Si", "Ge", "Si", "Ge", "Ge", "Si", "Ge", "Ge", "Ge", "Ge", "Ge", "Si", "Si", "Ge", "Ge", "Ge", "Ge", "Ge", "Ge", "Ge", "Ge", "Ge", "Ge", "Ge", "Ge", "Ge", "Ge", "Ge", "Si", "Ge", "Si", "Ge", "Ge", "Si", "Ge", "Si", "Si", "Ge", "Ge", "Ge", "Ge", "Ge", "Ge"], "positions_A": [[0.009, 8.013, 0.781], [2.006, 7.974, 2.115], [2.093, 1.979, 3.435], [0.034, 1.996, 4.94], [7.97, 7.85, 6.306], [2.017, 7.833, 7.546], [2.058, 2.006, 8.959], [7.89, 1.98, 10.616], [8.006, 3.969, 0.762], [1.928, 4.012, 2.222], [1.965, 6.014, 3.523], [7.962, 6.011, 4.875], [0.005, 4.151, 6.339], [2.005, 4.169, 7.605], [2.025, 6.003, 9.085], [0.036, 6.019, 10.532], [3.988, 7.951, 0.762], [5.986, 7.955, 2.083], [5.902, 1.984, 3.443], [3.962, 1.979, 4.865], [4.003, 7.947, 6.162], [5.966, 7.971, 7.622], [5.933, 1.968, 8.993], [4.107, 1.873, 10.503], [3.984, 4.044, 0.725], [6.068, 4.032, 2.174], [6.022, 6.008, 3.479], [4.017, 6.02, 4.775], [3.977, 4.05, 6.191], [5.973, 4.014, 7.684], [5.964, 6.02, 9.122], [3.959, 6.097, 10.421], [0.002, 7.876, 12.057], [2.046, 7.945, 13.304], [2.107, 1.952, 14.625], [0.029, 1.946, 16.096], [7.986, 4.108, 12.094], [1.966, 4.022, 13.456], [2.019, 6.024, 14.761], [8.002, 6.038, 16.087], [4.009, 7.91, 11.903], [5.959, 7.886, 13.305], [5.889, 1.949, 14.624], [3.968, 1.946, 16.072], [4.011, 4.05, 11.923], [6.035, 4.078, 13.469], [5.98, 6.028, 14.804], [3.989, 6.032, 16.12], [0.012, -0.13, 17.619], [2.048, 7.946, 18.904], [1.973, 1.969, 20.251], [0.004, 1.981, 21.645], [0.032, 0.024, 23.053], [1.985, 0.014, 24.47], [1.971, 1.967, 25.878], [0.008, 1.997, 27.263], [0.01, 4.116, 17.502], [2.016, 4.038, 18.897], [2.04, 6.018, 20.276], [0.028, 6.009, 21.618], [0.003, 3.972, 23.015], [1.991, 3.98, 24.466], [1.999, 6.023, 25.841], [0.004, 5.994, 27.256], [3.984, 0.0, 17.487], [5.945, -0.017, 18.868], [6.018, 1.962, 20.251], [3.992, 1.987, 21.651], [3.964, 0.018, 23.107], [6.006, 0.011, 24.467], [6.017, 1.996, 25.903], [3.985, 1.963, 27.302], [3.985, 3.982, 17.421], [5.976, 4.009, 18.87], [5.948, 6.025, 20.273], [3.964, 6.003, 21.703], [3.992, 3.978, 23.068], [5.999, 3.984, 24.462], [5.99, 5.995, 25.865], [3.989, 6.028, 27.295], [0.002, 0.03, 28.639], [1.984, 7.978, 30.019], [1.959, 1.932, 31.456], [0.005, 1.952, 32.884], [0.012, 3.967, 28.647], [1.984, 4.009, 30.107], [1.965, 6.057, 31.398], [0.034, 6.039, 32.86], [3.991, 0.002, 28.715], [6.003, 0.012, 30.003], [6.033, 1.933, 31.458], [3.993, 1.87, 32.821], [3.984, 3.994, 28.686], [6.006, 3.98, 30.075], [6.027, 6.052, 31.402], [3.963, 6.133, 32.713]]}, "run_times": ["r²SCAN+rVV10 relaxation of a strained layer in VASP, 2 runs (32 atoms): 1,497 to 1,941 s each on 16 vCPUs (AMD EPYC).", "r²SCAN and HSE06 levels of a strained layer in VASP, 2 runs (32 atoms): 1,555 to 2,188 s each on 16 vCPUs (AMD EPYC, Intel Xeon).", "r²SCAN levels of a strained layer, without and with spin–orbit coupling, in VASP, 2 runs (32 atoms): 649 to 954 s each on 16 vCPUs (AMD EPYC, Intel Xeon).", "r²SCAN relaxation of the superlattice in VASP (96 atoms): 1,038 s on 60 vCPUs (AMD EPYC)."]}